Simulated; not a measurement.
{"formula": "C4H10N2O", "space_group": "P2_1/c", "property": "electric field gradients and quadrupole couplings", "method": {"name": "r²SCAN+rVV10", "program": "dft", "known_error": "In our tests on 74 crystals, 83 quadrupole couplings of various elements lay typically 10% from the measured ones, and within 25% four times in five, though small ones can be far off."}, "notes": ["The gradients are for atoms at rest. Vzz is the tensor's principal value of largest size. A coupling is the size of eQVzz/h, for the isotope's tabulated quadrupole moment Q (Stone, IAEA, INDC(NDS)-0833, 2021). A site's number counts its element's sites in the structure's order.", "Our tests had no ²H, and no ¹⁴N in a molecule. Where water or a CH₃, NH₃ or NH₄ group turns, a measured coupling is an average, and can be far smaller.", "The remaining notes are on the crystal's structure and ground state.", "In a crystal of molecules, the gap in r²SCAN+rVV10 was typically 35 to 45% narrower than by G₀W₀ in our tests."], "caution": "Some of these results are doubtful; see the notes after them.", "values": {"sites": {"C1": {"Vzz_1e21_V_per_m2": 0.6, "asymmetry": 0.02}, "C2": {"Vzz_1e21_V_per_m2": 0.57, "asymmetry": 0.8}, "C3": {"Vzz_1e21_V_per_m2": 2.95, "asymmetry": 0.09}, "C4": {"Vzz_1e21_V_per_m2": 2.71, "asymmetry": 0.14}, "H1": {"Vzz_1e21_V_per_m2": 2.79, "asymmetry": 0.04, "isotope": "2H", "quadrupole_coupling_size_MHz": 0.193, "highest_NQR_line_MHz": 0.146}, "H2": {"Vzz_1e21_V_per_m2": 2.87, "asymmetry": 0.03, "isotope": "2H", "quadrupole_coupling_size_MHz": 0.198, "highest_NQR_line_MHz": 0.15}, "H3": {"Vzz_1e21_V_per_m2": 2.71, "asymmetry": 0.02, "isotope": "2H", "quadrupole_coupling_size_MHz": 0.187, "highest_NQR_line_MHz": 0.141}, "H4": {"Vzz_1e21_V_per_m2": 2.68, "asymmetry": 0.05, "isotope": "2H", "quadrupole_coupling_size_MHz": 0.186, "highest_NQR_line_MHz": 0.142}, "H5": {"Vzz_1e21_V_per_m2": 2.79, "asymmetry": 0.03, "isotope": "2H", "quadrupole_coupling_size_MHz": 0.193, "highest_NQR_line_MHz": 0.146}, "H6": {"Vzz_1e21_V_per_m2": 2.71, "asymmetry": 0.03, "isotope": "2H", "quadrupole_coupling_size_MHz": 0.188, "highest_NQR_line_MHz": 0.142}, "H7": {"Vzz_1e21_V_per_m2": 3.46, "asymmetry": 0.21, "isotope": "2H", "quadrupole_coupling_size_MHz": 0.239, "highest_NQR_line_MHz": 0.192}, "H8": {"Vzz_1e21_V_per_m2": 2.66, "asymmetry": 0.06, "isotope": "2H", "quadrupole_coupling_size_MHz": 0.184, "highest_NQR_line_MHz": 0.141}, "H9": {"Vzz_1e21_V_per_m2": 3.27, "asymmetry": 0.19, "isotope": "2H", "quadrupole_coupling_size_MHz": 0.226, "highest_NQR_line_MHz": 0.18}, "H10": {"Vzz_1e21_V_per_m2": 3.13, "asymmetry": 0.2, "isotope": "2H", "quadrupole_coupling_size_MHz": 0.216, "highest_NQR_line_MHz": 0.173}, "O": {"Vzz_1e21_V_per_m2": -12.0, "asymmetry": 0.98, "isotope": "17O", "quadrupole_coupling_size_MHz": 7.44, "highest_NQR_line_MHz": 1.98}, "N1": {"Vzz_1e21_V_per_m2": -9.46, "asymmetry": 0.15, "Vzz_axis": "at 87° to the line to its nearest atom, an H", "isotope": "14N", "quadrupole_coupling_size_MHz": 4.68, "highest_NQR_line_MHz": 3.68}, "N2": {"Vzz_1e21_V_per_m2": -7.83, "asymmetry": 0.34, "Vzz_axis": "at 84° to the line to its nearest atom, an H", "isotope": "14N", "quadrupole_coupling_size_MHz": 3.87, "highest_NQR_line_MHz": 3.23}}}, "structure": {"cell": {"a": 7.396, "b": 7.707, "c": 9.119, "beta": 97.42}, "sites": [["C", "4e", 0.1082, 0.1868, 0.4525], ["C", "4e", 0.1552, 0.1622, 0.8573], ["C", "4e", 0.2434, 0.0152, 0.9513], ["C", "4e", 0.3583, 0.7209, 0.919], ["H", "4e", 0.014, 0.2266, 0.5292], ["H", "4e", 0.0444, 0.0817, 0.3846], ["H", "4e", 0.0317, 0.1147, 0.7898], ["H", "4e", 0.1532, 0.5284, 0.53], ["H", "4e", 0.2304, 0.1339, 0.5172], ["H", "4e", 0.2483, 0.2057, 0.7805], ["H", "4e", 0.2763, 0.6145, 0.2487], ["H", "4e", 0.368, 0.063, 0.0172], ["H", "4e", 0.3997, 0.6328, 0.7155], ["H", "4e", 0.4698, 0.4919, 0.8651], ["O", "4e", 0.3827, 0.6986, 0.0565], ["N", "4e", 0.2848, 0.6299, 0.3597], ["N", "4e", 0.4009, 0.599, 0.8232]], "relaxed_in": "r²SCAN+rVV10", "starting_structure": "a measured one from the Crystallography Open Database"}, "ground_state": {"method": "r²SCAN+rVV10", "program": "dft", "energy_above_hull_meV_per_atom": 53, "magnetic_order": "none"}, "notes_on_the_results": {"notes": ["By Löwdin's projections, N1's p orbital along the axis of Vzz holds 1.68 electrons, and the two across it 1.22 each on average; N2's p orbital along the axis of Vzz holds 1.70 electrons, and the two across it 1.29 each on average. These counts move charge from anions to cations, so they compare only between sites with like neighbours, and to about 0.03 electron. In our tests such counts followed large changes of a gradient, but not always those of about 10%.", "Where the asymmetry is near 1, Vzz's sign and axis say little.", "The remaining notes are on the crystal's structure and ground state.", "Its volume ends 8% smaller than in the measured structure from which it began. The calculation leaves out thermal and zero-point expansion."]}, "run_times": {"this_property": ["r²SCAN+rVV10 single point with electric field gradients (68 atoms, 80 k-points): 19 s on 16 vCPUs (Intel Xeon).", "r²SCAN+rVV10 single point (68 atoms, 80 k-points): 23 s on 16 vCPUs (AMD EPYC).", "Together these used 11 vCPU-minutes."]}}